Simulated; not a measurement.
{"formula": "V3Rh5", "space_group": "Amm2", "property": "magnetic moments under pressure", "method": {"name": "r²SCAN, from cells of slightly less and more volume with the shape and atoms relaxed, at 0 K", "program": "dft", "known_error": "In our tests of r²SCAN on three strongly magnetic metals, the net moment's fall with pressure was within 12% of the measured one in two of them, but three times too small in YFe₂, and in 29 crystals whose d ln m/d ln V was 1 or more, another meta-GGA found no magnetic order in half, and typically differed by a factor of two in the rest."}, "notes": ["The remaining notes are on the crystal's structure and ground state.", "r²SCAN can give a metal moments that are too large, or that the real one lacks, and can choose the wrong order."], "values": {"log_moment_slope_with_log_volume": 2.16, "hydrostatic_bulk_modulus_GPa": 253}, "structure": {"cell": {"a": 4.29, "b": 5.413, "c": 9.286}, "sites": [["V", "2a", 0, 0, 0], ["V", "2a", 0, 0, 0.4951], ["V", "2b", 0.5, 0, 0.6715], ["Rh", "2b", 0.5, 0, 0.1661], ["Rh", "4d", 0, 0.2499, 0.2421], ["Rh", "4e", 0.5, 0.2481, 0.9199]], "relaxed_in": "r²SCAN", "starting_structure": "a calculated one from the Materials Project"}, "ground_state": {"method": "r²SCAN", "program": "dft", "energy_above_hull_meV_per_atom": 18, "magnetic_order": "antiferromagnetic"}, "notes_on_the_results": {"notes": ["With 2% less and more volume (steps of 0.02 in ln V), and the shape and atoms relaxed, in the same magnetic order, the pressure changes by +5.31 and −4.81 GPa, which is a bulk modulus of 253 GPa. Each 1% of volume changes a by 0.29%, b by 0.35% and c by 0.36%.", "The integral of the spin density's size, which is 0.27 μB per atom, changes by −4.04% when squeezed and by +4.59% when stretched, so d ln m/d ln V is 2.16."]}, "run_times": {"this_property": ["r²SCAN relaxation in a fixed cell, 7 runs (16 atoms, 441 k-points, spin-polarised): from 70 s (2 steps) to 7.1 min (4 steps) on 16 vCPUs, summing to 19 min."]}}